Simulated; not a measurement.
{"material": "amorphous Si₀.₈Al₀.₂O₁.₆₃N₀.₁₈ on 4H-SiC", "family": "amorphous insulators on GaN and silicon carbide", "design": {"channel": "4H-SiC", "host": "Si", "guest": "Al", "share": 0.2, "nitrogen": 0.1}, "what": "one cell of amorphous Si₀.₈Al₀.₂O₁.₆₃N₀.₁₈", "formula": "Al8N8O68Si34", "method": "Quenched from the melt with the learned potential PET-MAD, which also gave the vibrations, and relaxed with its cell in r²SCAN (our DFT code). The gap with vibrations is from one snapshot, so its difference from the gap at rest is noisy. A gap is at Γ. It passes over one filled level for every 20 anions, and up to as many empty ones that are spread over fewer than ten atoms. The optical permittivity is from r²SCAN in VASP.", "check_against_measurements": {"summary": "Barriers for holes were compared with 18 photoemission values from three groups, mostly of simple oxides on GaN. A change of insulator within one group's values was 0.63 eV off, against 1.03 eV for predicting no change, but among the metal oxides alone it was hardly better than predicting no change. Barriers for electrons failed the same check (1.6 eV off, no better than no change), and oxynitrides, the interface's own dipole and the other properties are unchecked.", "properties": {"barrier for holes": {"bar": "missed, with an error in a change of 0.63 eV, where 0.5 was allowed and predicting no change gives 1.03", "least_change_taken_as_resolved": "0.65 eV"}}, "failed": {"barrier for electrons": "an error in a change of 1.63 eV, against a bar of 0.50 and 1.60 for predicting no change"}}, "known_limit": "Against 12 measured cases on GaN and SiC, ten of this method's conduction edges were within about 0.8 eV, as often high as low. MgO's was about 3 eV too low, and that of an oxide of Al and Ti 1.5 eV too high. So a change in the barrier for electrons between insulators was no better than predicting none.", "caveats": ["By our own rule, a cell is partly crystallised if its cations' strongest Bragg peak is over half a perfect crystal's. Glassy ones have 0.15 to 0.4 of it, and some lie between.", "The hybrid's gaps of these glasses can miss those of real films by about 2 eV either way. Silica's is 9.9 eV against a measured 8.9 (Afanas'ev and Stesmans, 2000), and MgO's barriers on GaN are 2.3 eV for holes and 0.1 for electrons, against a measured 1.2 and 2.8 (Supardan and colleagues, 2019)."], "quench_ps": 13.8, "partly_crystallised": false, "density_g_cm3": 2.451, "optical_permittivity_zz": 2.386, "gap_ev": {"r2scan": 4.959, "hse06": 5.979, "dielectric_dependent_pbe0": 8.39, "dielectric_dependent_pbe0_with_vibrations": 8.268}, "cations": {"Al": {"anions_around": 4.0, "median_bond_angstrom": 1.768}, "Si": {"anions_around": 4.0, "median_bond_angstrom": 1.632}}, "largest_force_left_ev_angstrom": 0.037, "structure_from_learned_potential": {"lattice_angstrom": [[11.738, 0.0, 0.0], [0.0, 11.738, 0.0], [0.0, 0.0, 11.738]], "sites_fractional": [["O", 0.0035, 0.5981, 0.342], ["Si", 0.0258, 0.4569, 0.3829], ["O", 0.5766, 0.5047, 0.5701], ["O", 0.4838, 0.9074, 0.189], ["O", 0.4758, 0.1287, 0.9101], ["N", 0.1972, 0.2747, 0.1261], ["Si", 0.3969, 0.2489, 0.6122], ["Al", 0.8426, 0.0493, 0.3675], ["Si", 0.4114, 0.1395, 0.3587], ["O", 0.4003, 0.4746, 0.7361], ["O", 0.0108, 0.6226, 0.8869], ["Si", 0.7213, 0.504, 0.0108], ["Si", 0.5363, 0.6608, 0.9139], ["O", 0.2764, 0.8795, 0.1418], ["Si", 0.8919, 0.5738, 0.8352], ["Si", 0.4629, 0.1603, 0.0433], ["Al", 0.7056, 0.1631, 0.972], ["Si", 0.8196, 0.9605, 0.0334], ["Si", 0.6237, 0.996, 0.4072], ["O", 0.3382, 0.7951, 0.4646], ["O", 0.1632, 0.6965, 0.0424], ["O", 0.602, 0.7099, 0.204], ["Si", 0.4407, 0.4905, 0.6045], ["O", 0.9156, 0.9553, 0.9358], ["Al", 0.5479, 0.3737, 0.1152], ["O", 0.1571, 0.18, 0.4656], ["O", 0.518, 0.51, 0.1806], ["Si", 0.9299, 0.54, 0.5979], ["Si", 0.8652, 0.1871, 0.1525], ["O", 0.9203, 0.2374, 0.4662], ["O", 0.9911, 0.0487, 0.4017], ["O", 0.0645, 0.1212, 0.0028], ["Si", 0.8271, 0.3075, 0.3858], ["O", 0.7394, 0.5283, 0.1495], ["Si", 0.089, 0.9926, 0.684], ["Si", 0.0235, 0.1492, 0.4923], ["O", 0.5352, 0.9529, 0.5024], ["O", 0.4958, 0.2305, 0.7008], ["O", 0.9117, 0.4892, 0.7255], ["O", 0.8829, 0.9193, 0.2987], ["Si", 0.6335, 0.1925, 0.2455], ["Si", 0.5398, 0.9162, 0.6375], ["N", 0.2176, 0.9825, 0.5891], ["O", 0.4027, 0.5892, 0.3435], ["O", 0.8084, 0.7102, 0.2953], ["N", 0.119, 0.0, 0.8164], ["N", 0.0899, 0.8065, 0.2403], ["O", 0.0493, 0.7917, 0.4536], ["O", 0.7111, 0.0157, 0.9747], ["Si", 0.229, 0.3912, 0.0499], ["O", 0.273, 0.2088, 0.6582], ["O", 0.6396, 0.3947, 0.003], ["O", 0.4365, 0.2905, 0.0707], ["O", 0.6054, 0.3237, 0.2424], ["O", 0.3818, 0.1441, 0.5036], ["O", 0.8113, 0.6761, 0.7897], ["N", 0.8928, 0.423, 0.333], ["O", 0.021, 0.4646, 0.5226], ["Si", 0.2436, 0.1181, 0.5556], ["Si", 0.0514, 0.996, 0.9374], ["O", 0.3759, 0.6804, 0.143], ["O", 0.3017, 0.392, 0.9315], ["Si", 0.3277, 0.659, 0.4382], ["O", 0.0934, 0.9025, 0.0302], ["O", 0.3407, 0.0292, 0.3152], ["Al", 0.0363, 0.9517, 0.28], ["O", 0.6682, 0.1971, 0.8346], ["O", 0.7376, 0.0437, 0.4677], ["O", 0.4065, 0.3676, 0.5469], ["O", 0.717, 0.3495, 0.463], ["O", 0.3021, 0.4583, 0.1716], ["O", 0.5072, 0.7774, 0.9765], ["O", 0.6728, 0.9042, 0.3141], ["O", 0.6531, 0.6156, 0.9718], ["O", 0.9943, 0.6603, 0.6225], ["Si", 0.6374, 0.5824, 0.2256], ["Si", 0.7781, 0.8349, 0.2507], ["Si", 0.0995, 0.1667, 0.1277], ["Si", 0.0889, 0.7129, 0.3475], ["N", 0.7843, 0.1898, 0.2842], ["O", 0.1403, 0.3986, 0.3418], ["Al", 0.2468, 0.3335, 0.2629], ["Si", 0.061, 0.7736, 0.5913], ["O", 0.439, 0.5636, 0.9352], ["Al", 0.8424, 0.5802, 0.357], ["O", 0.4117, 0.8648, 0.6598], ["Si", 0.3422, 0.5042, 0.8589], ["O", 0.8694, 0.0503, 0.1322], ["N", 0.8078, 0.5617, 0.5197], ["O", 0.2018, 0.6425, 0.3855], ["Al", 0.6875, 0.7223, 0.7321], ["Si", 0.3649, 0.971, 0.1884], ["O", 0.3616, 0.2589, 0.3179], ["Si", 0.6881, 0.4856, 0.4883], ["O", 0.196, 0.7656, 0.628], ["N", 0.5552, 0.113, 0.3393], ["O", 0.5984, 0.1518, 0.1063], ["O", 0.988, 0.2336, 0.185], ["O", 0.0278, 0.1065, 0.6222], ["O", 0.1264, 0.4807, 0.0248], ["O", 0.1173, 0.0583, 0.2126], ["Si", 0.1579, 0.8164, 0.111], ["O", 0.6686, 0.5433, 0.3569], ["O", 0.786, 0.8499, 0.1125], ["O", 0.6491, 0.835, 0.6507], ["Si", 0.3883, 0.5655, 0.2077], ["O", 0.0067, 0.8864, 0.6445], ["Si", 0.1302, 0.5997, 0.9506], ["Al", 0.4923, 0.7766, 0.1237], ["O", 0.8038, 0.2435, 0.0468], ["O", 0.8362, 0.4978, 0.9371], ["O", 0.5612, 0.6685, 0.7795], ["Si", 0.5521, 0.1413, 0.7929], ["O", 0.364, 0.5916, 0.5533], ["O", 0.2293, 0.5845, 0.853], ["O", 0.5548, 0.0228, 0.7235], ["O", 0.3717, 0.0795, 0.1022], ["Si", 0.295, 0.8552, 0.5859]]}, "structure_after_r2scan": {"lattice_angstrom": [[11.841, 0.025, 0.062], [0.025, 11.745, -0.102], [0.062, -0.102, 11.551]], "sites_fractional": [["O", 0.0031, 0.5996, 0.3386], ["Si", 0.0249, 0.4589, 0.3804], ["O", 0.5755, 0.5061, 0.5714], ["O", 0.4803, 0.9058, 0.1921], ["O", 0.4775, 0.125, 0.9072], ["N", 0.1958, 0.2753, 0.125], ["Si", 0.3963, 0.2501, 0.6126], ["Al", 0.8414, 0.048, 0.3679], ["Si", 0.4112, 0.1394, 0.3569], ["O", 0.4009, 0.4701, 0.7362], ["O", 0.0112, 0.6246, 0.887], ["Si", 0.7214, 0.5037, 0.0107], ["Si", 0.536, 0.6574, 0.9131], ["O", 0.2766, 0.8844, 0.1303], ["Si", 0.8918, 0.5773, 0.837], ["Si", 0.465, 0.1608, 0.0417], ["Al", 0.7066, 0.1578, 0.9703], ["Si", 0.8246, 0.9583, 0.0305], ["Si", 0.6231, 0.9961, 0.4022], ["O", 0.3346, 0.7935, 0.4634], ["O", 0.1651, 0.6991, 0.0389], ["O", 0.5971, 0.709, 0.2079], ["Si", 0.4408, 0.4899, 0.6037], ["O", 0.9182, 0.9589, 0.9287], ["Al", 0.5509, 0.3723, 0.1134], ["O", 0.1548, 0.1818, 0.4677], ["O", 0.5172, 0.509, 0.1797], ["Si", 0.9283, 0.5446, 0.5991], ["Si", 0.8658, 0.1854, 0.1525], ["O", 0.9205, 0.2415, 0.471], ["O", 0.9882, 0.0505, 0.4056], ["O", 0.0628, 0.1211, 0.004], ["Si", 0.829, 0.3095, 0.388], ["O", 0.7372, 0.5282, 0.1516], ["Si", 0.0902, 0.9951, 0.6869], ["Si", 0.0221, 0.1523, 0.497], ["O", 0.5348, 0.9455, 0.4941], ["O", 0.4955, 0.2282, 0.6992], ["O", 0.9107, 0.4904, 0.7261], ["O", 0.8882, 0.9168, 0.2999], ["Si", 0.6345, 0.1942, 0.2465], ["Si", 0.5383, 0.911, 0.6314], ["N", 0.2163, 0.9852, 0.5878], ["O", 0.4003, 0.5851, 0.3455], ["O", 0.8072, 0.7105, 0.2945], ["N", 0.1282, 0.9972, 0.8192], ["N", 0.0975, 0.8083, 0.244], ["O", 0.0485, 0.7912, 0.4572], ["O", 0.7139, 0.0109, 0.9766], ["Si", 0.2261, 0.3922, 0.05], ["O", 0.2723, 0.214, 0.6599], ["O", 0.6439, 0.3926, 0.0005], ["O", 0.4393, 0.2917, 0.0681], ["O", 0.6059, 0.3252, 0.2435], ["O", 0.3802, 0.1439, 0.5034], ["O", 0.8088, 0.6774, 0.7924], ["N", 0.8931, 0.4241, 0.3326], ["O", 0.0197, 0.4697, 0.522], ["Si", 0.2423, 0.1209, 0.5565], ["Si", 0.0533, 0.9954, 0.9377], ["O", 0.3736, 0.6801, 0.1463], ["O", 0.3006, 0.3913, 0.931], ["Si", 0.3247, 0.6567, 0.4408], ["O", 0.0839, 0.9029, 0.0367], ["O", 0.3384, 0.0298, 0.3157], ["Al", 0.0394, 0.9532, 0.2826], ["O", 0.6694, 0.1902, 0.8315], ["O", 0.7342, 0.0431, 0.4675], ["O", 0.4093, 0.3662, 0.5439], ["O", 0.7188, 0.3526, 0.4659], ["O", 0.3012, 0.4577, 0.171], ["O", 0.5065, 0.7751, 0.9767], ["O", 0.6788, 0.9107, 0.3023], ["O", 0.6503, 0.6129, 0.9731], ["O", 0.9923, 0.664, 0.6286], ["Si", 0.6339, 0.5825, 0.2279], ["Si", 0.7853, 0.835, 0.2473], ["Si", 0.0988, 0.1681, 0.1297], ["Si", 0.0903, 0.7124, 0.349], ["N", 0.7841, 0.1908, 0.2861], ["O", 0.1397, 0.3992, 0.3417], ["Al", 0.2475, 0.3331, 0.2637], ["Si", 0.0598, 0.7759, 0.5966], ["O", 0.438, 0.5624, 0.9364], ["Al", 0.8419, 0.5812, 0.3554], ["O", 0.4097, 0.8656, 0.6582], ["Si", 0.3418, 0.503, 0.8596], ["O", 0.8709, 0.048, 0.1336], ["N", 0.8064, 0.5663, 0.5224], ["O", 0.1996, 0.6388, 0.3889], ["Al", 0.687, 0.7167, 0.727], ["Si", 0.364, 0.9717, 0.1863], ["O", 0.3619, 0.2585, 0.3166], ["Si", 0.6888, 0.4886, 0.491], ["O", 0.1938, 0.7693, 0.6319], ["N", 0.5544, 0.1138, 0.3382], ["O", 0.5996, 0.1534, 0.1038], ["O", 0.9861, 0.2338, 0.1872], ["O", 0.0285, 0.1098, 0.6284], ["O", 0.1256, 0.4832, 0.0255], ["O", 0.1178, 0.0621, 0.2165], ["Si", 0.1587, 0.8187, 0.1098], ["O", 0.6681, 0.5452, 0.3594], ["O", 0.7976, 0.8446, 0.1069], ["O", 0.6442, 0.8264, 0.6444], ["Si", 0.3879, 0.5638, 0.2072], ["O", 0.0059, 0.8908, 0.649], ["Si", 0.1299, 0.6, 0.9488], ["Al", 0.4897, 0.7743, 0.126], ["O", 0.8051, 0.2381, 0.0448], ["O", 0.8385, 0.502, 0.9406], ["O", 0.5631, 0.6611, 0.7768], ["Si", 0.5533, 0.138, 0.7882], ["O", 0.3623, 0.5913, 0.5571], ["O", 0.2298, 0.5826, 0.8507], ["O", 0.5568, 0.0201, 0.7159], ["O", 0.3761, 0.0814, 0.1037], ["Si", 0.2922, 0.857, 0.5869]]}, "run_times": ["r²SCAN and HSE06 on the channel's crystal in our DFT code (8 atoms): 8 s on 16 vCPUs (Intel Xeon).", "melt, quench and vibrations of the glass with PET-MAD, 6 runs (118 atoms): 1,769 to 3,896 s each on 4 vCPUs (AMD EPYC).", "r²SCAN relaxation of the glass in our DFT code, 6 runs (118 atoms): 90 to 330 s each on 16 vCPUs (AMD EPYC, Intel Xeon).", "levels of the glass in our DFT code, once with HSE06 and twice with dielectric-dependent PBE0, 6 runs (118 atoms): 316 to 517 s each on 16 vCPUs (AMD EPYC, Intel Xeon).", "melt and quench of the insulator on the channel with PET-MAD, 10 runs (292 atoms): 755 to 5,074 s each on 16 vCPUs (AMD EPYC, Intel Xeon).", "r²SCAN relaxation of the stack in our DFT code, 10 runs (388 atoms): 154 to 394 s each on 16 vCPUs (AMD EPYC, Intel Xeon)."]}